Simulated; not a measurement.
{"formula": "Cs3KTh2Se6", "space_group": "C2/m", "property": "orbital make-up of the electronic states", "method": {"name": "r²SCAN+rVV10, with Löwdin's projections of the states", "program": "our DFT code", "known_error": "In our tests on 61 crystals, our DFT code and VASP agreed within 0.05 eV on a centre and 1 point on a share nine times in ten, but another choice of orbitals often changes a share by 10 to 60% of itself, and typically moves a centre by 0.1 eV, or by 0.3 for an early metal's d and 0.7 for a metal's p."}, "notes": ["Our DFT code projects the states on free atoms' orbitals, made orthogonal by Löwdin's method, and our own script averages over energy, so counts and shares are approximate.", "A shell's centre is the mean energy of the middle 80% of its filled states, over all its element's atoms, and its marks are the means around their 10% and 90% points. Its count includes its share of the bonds, so a formally empty shell has one too.", "Energies are from the valence-band top, and states are counted down to −12 eV, or −17 for Cs 5p, K 3p, Th 6d and Se 4p. A shell may have gaps between its marks, so its centre is a mean and needn't be a level. Weight in a distant band can pull a mark far out, and the centre too.", "The shares of the highest filled and the lowest empty state are means over any states that are degenerate with them. Those within 0.3 eV can differ, since a flatter band nearby can outweigh that state.", "In reality the 5f states of Th are much changed by spin–orbit coupling and by correlation, which are left out, so their figures are only a rough guide.", "The rest of the states lies in shells that aren't named, such as most elements' outer s, or in no orbital, as between the atoms. Most metals' empty p shells aren't projected on, so their neighbours' counts and shares take in part of that weight.", "The empty d shell of Cs isn't projected on, so the other atoms' shares take in part of that weight.", "The d shell of Th is wide enough to take in part of the neighbours' states, so its weight in the filled states can be too high.", "The f shell of Th is empty in the free atom, so its count is mixed in from other states, and its weight in the filled states depends much on the projection.", "r²SCAN puts the empty f levels of Th too low, so their share of the lowest empty states can be too high.", "These states are calculated without spin–orbit coupling, which would split Cs 5p, Se 4p, Th 5f and Th 6d.", "The remaining notes are on the crystal's structure and ground state.", "The gap in r²SCAN+rVV10 is typically 20 to 30% too narrow, by our tests."], "structure": {"cell": {"a": 20.994, "b": 4.421, "c": 9.836, "beta": 108.66}, "sites": [["Cs", "2a", 0, 0, 0], ["Cs", "4i", 0.3475, 0, 0.6724], ["K", "2c", 0, 0, 0.5], ["Th", "4i", 0.3338, 0, 0.1718], ["Se", "4i", 0.1728, 0, 0.6371], ["Se", "4i", 0.1813, 0, 0.0443], ["Se", "4i", 0.4715, 0, 0.2472]], "relaxed_in": "r²SCAN+rVV10", "starting_structure": "a calculated one from the Alexandria database"}, "values": {"filled_shells": {"Cs 5p": {"electrons_per_atom": 6.0, "centre_eV": -8.2, "lower_mark_eV": -8.6, "upper_mark_eV": -7.7}, "K 3p": {"electrons_per_atom": 6.0, "centre_eV": -12.65, "lower_mark_eV": -12.7, "upper_mark_eV": -12.4}, "Th 6d": {"electrons_per_atom": 2.3, "centre_eV": null, "lower_mark_eV": null, "upper_mark_eV": -0.9}, "Th 5f": {"electrons_per_atom": 0.6, "centre_eV": -1.0, "lower_mark_eV": -3.8, "upper_mark_eV": -0.4}, "Se 4p": {"electrons_per_atom": 4.8, "centre_eV": -1.35, "lower_mark_eV": -2.6, "upper_mark_eV": -0.4}}, "shares_within_0.3_eV_of_the_valence_band_top_percent": {"Se 4p": 87, "Th 6d": 6, "Th 5f": 4, "the rest": 3}, "shares_within_0.3_eV_of_the_conduction_band_bottom_percent": {"Th 6d": 61, "Th 5f": 8, "Se 4p": 7, "the rest": 23}, "shares_of_the_highest_filled_state_percent": {"Se 4p": 86, "Th 6d": 9, "Th 5f": 4, "the rest": 2}, "shares_of_the_lowest_empty_state_percent": {"Th 6d": 62, "Se 4p": 6, "Th 5f": 3, "the rest": 29}}, "ground_state": {"method": "r²SCAN+rVV10", "program": "our DFT code", "energy_above_hull_meV_per_atom": 14, "magnetic_order": "none"}, "notes_on_the_results": {"notes": ["Part of Th 6d lies far down, among the s bands, which pull its lower mark down to −11.0 eV, and can pull its centre too, which comes out at −2.82 eV, so neither is given as a value.", "The highest energy at which Cs 5p holds most of the states is −7.51 eV, and the next band begins 4.40 eV above that. The highest energy at which K 3p holds most of the states is −12.51 eV, and the next band begins 0.25 eV above that."]}, "run_times": {"this_property": ["Our DFT code, r²SCAN+rVV10 single point with density of states (12 atoms, 108 k-points, 1,014-point k-mesh for the density of states): 90 s on 16 vCPUs (Intel Xeon)."]}}